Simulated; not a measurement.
{"formula": "HgCdSe2", "space_group": "Cm", "property": "Seebeck coefficient against doping and temperature", "of": {"carriers": "electrons"}, "method": {"name": "Boltzmann equation at a constant relaxation time, on HSE06's bands with spin–orbit coupling, as our own script fitted them to its levels and r²SCAN's", "program": "The DFT code and BoltzTraP2 26.3.1", "known_error": "In our tests on five undoped semimetals at 300 K, it had the wrong sign in two, and missed the measured coefficients by 8 to 79 μV/K, while it gave another, Fe₂VAl, a false gap of about 1 eV. In later tests with the DFT code on ScAs and WSi₂, whose bands overlap by over 1 eV, it had the right signs, and missed their small coefficients by up to 7 μV/K. In our tests on 16 doped crystals with gaps under 1 eV in r²SCAN, it missed 66 measured coefficients by 20 μV/K in the median, and nine in ten by under 70."}, "notes": ["BoltzTraP2 interpolated the bands from 312 k-points that symmetry leaves distinct, and misses further points near the edges by about 1 meV.", "The undoped values hang on the gap, and the coefficient above all on the assumption that electrons and holes have the same relaxation time. At 300 and 600 K they hold only for a perfect crystal, since a real one's defects can outnumber so few carriers. At 300 K the coefficient can be tens of μV/K off, since the sums count no state over 18 kT from the Fermi level.", "Each mass is that of one parabolic band with as many electrons and the same conductivity or Seebeck coefficient. Those are of the electrons alone, and count the undoped crystal's own among them.", "The values without an axis are for grains of all orientations side by side. In so low a symmetry the axes are the conductivity's principal ones, which are found anew at each doping and temperature.", "While one sign of carrier conducts, the coefficient depends on how the relaxation time changes with energy, and not on its length. The second set of values has scattering in proportion to the density of states, which in doped crystals missed measurements by more, nearly always falling short, and sometimes had the wrong sign.", "The highest power factor is sought among the dopings of 10¹⁷ to 10²¹ per cm³ that give the coefficient the carriers' own sign, and leave the Fermi level within 0.5 eV of the gap.", "Doping only moves the Fermi level in the static crystal's bands, which is crude at 10²¹ per cm³. Phonon drag and polarons are left out, and whether the crystal can be so doped or so heated isn't calculated.", "The remaining notes are on the crystal's structure and ground state.", "With spin–orbit coupling a gap in r²SCAN+rVV10 is usually too narrow, so it needn't be nearer the real one than the gap without."], "caution": "Some of these results are doubtful; see the notes after them.", "structure": {"cell": {"a": 14.368, "b": 4.334, "c": 7.486, "beta": 100.07}, "sites": [["Hg", "2a", 0, 0, 0], ["Hg", "2a", 0.2498, 0, 0.747], ["Cd", "2a", 0.5001, 0, 0.4979], ["Cd", "2a", 0.7504, 0, 0.2469], ["Se", "2a", 0.1885, 0, 0.0624], ["Se", "2a", 0.4379, 0, 0.8098], ["Se", "2a", 0.6865, 0, 0.5573], ["Se", "2a", 0.9371, 0, 0.3139]], "relaxed_in": "r²SCAN+rVV10", "starting_structure": "a calculated one from the Alexandria database"}, "values": {"net_doping_per_cm3": [1e+18, 1e+19, 1e+20, 1e+21], "seebeck_coefficient_microvolt_per_K": {"300 K": [-146, -47, null, null], "600 K": [-234, -92, null, null], "900 K": [-257, -133, null, null]}, "seebeck_coefficient_with_scattering_by_density_of_states_microvolt_per_K": {"300 K": [-94, -13, null, null], "600 K": [-167, -35, null, null], "900 K": [-203, -62, null, null]}, "seebeck_coefficient_by_axis_microvolt_per_K": {"best conducting": {"300 K": [-146, -47, null, null], "600 K": [-233, -92, null, null], "900 K": [-256, -133, null, null]}, "second": {"300 K": [-146, -47, null, null], "600 K": [-234, -92, null, null], "900 K": [-258, -133, null, null]}, "third": {"300 K": [-146, -47, null, null], "600 K": [-234, -92, null, null], "900 K": [-257, -133, null, null]}}, "conductivity_over_relaxation_time_1e18_per_ohm_m_s": {"300 K": [0.41, 2.9, null, null], "600 K": [0.36, 2.8, null, null], "900 K": [0.39, 2.6, null, null]}, "conductivity_over_relaxation_time_by_axis_1e18_per_ohm_m_s": {"best conducting": {"300 K": [0.43, 3.0, null, null], "600 K": [0.37, 2.9, null, null], "900 K": [0.4, 2.7, null, null]}, "second": {"300 K": [0.41, 2.9, null, null], "600 K": [0.36, 2.8, null, null], "900 K": [0.38, 2.6, null, null]}, "third": {"300 K": [0.4, 2.9, null, null], "600 K": [0.35, 2.8, null, null], "900 K": [0.38, 2.6, null, null]}}, "undoped_seebeck_coefficient_microvolt_per_K": {"300 K": -745, "600 K": -362, "900 K": -236}, "undoped_seebeck_coefficient_with_scattering_by_density_of_states_microvolt_per_K": {"300 K": -877, "600 K": -420, "900 K": -269}, "undoped_seebeck_coefficient_by_axis_microvolt_per_K": {"best conducting": {"300 K": -735, "600 K": -359, "900 K": -233}, "second": {"300 K": -743, "600 K": -361, "900 K": -238}, "third": {"300 K": -759, "600 K": -366, "900 K": -238}}, "undoped_conductivity_over_relaxation_time_1e18_per_ohm_m_s": {"300 K": 3.5e-05, "600 K": 0.019, "900 K": 0.19}, "undoped_conductivity_over_relaxation_time_by_axis_1e18_per_ohm_m_s": {"best conducting": {"300 K": 3.7e-05, "600 K": 0.019, "900 K": 0.2}, "second": {"300 K": 3.5e-05, "600 K": 0.019, "900 K": 0.19}, "third": {"300 K": 3.4e-05, "600 K": 0.018, "900 K": 0.19}}, "undoped_carriers_of_each_sign_per_cm3": {"300 K": 72000000000000.0, "600 K": 4.5e+16, "900 K": 5.3e+17}, "fermi_level_above_the_conduction_band_bottom_eV": {"300 K": [0.05, 0.23, null, null], "600 K": [0.01, 0.21, null, null], "900 K": [-0.04, 0.18, null, null]}, "conductivity_mass_in_electron_masses": {"300 K": [0.068, 0.096, null, null], "600 K": [0.078, 0.1, null, null], "900 K": [0.09, 0.11, null, null]}, "seebeck_mass_in_electron_masses": {"300 K": [0.059, 0.073, null, null], "600 K": [0.064, 0.076, null, null], "900 K": [0.07, 0.08, null, null]}, "highest_power_factor_over_relaxation_time_1e10_W_per_m_K2_s": {"300 K": 0.88, "600 K": 2.5, "900 K": 4.6}, "doping_at_that_power_factor_per_cm3": {"300 K": 1e+18, "600 K": 5e+18, "900 K": 1e+19}, "seebeck_coefficient_at_that_power_factor_microvolt_per_K": {"300 K": -132, "600 K": -130, "900 K": -123}, "gap_of_these_bands_eV": 0.54}, "ground_state": {"method": "r²SCAN+rVV10", "program": "dft", "energy_above_hull_meV_per_atom": 17, "magnetic_order": "none"}, "notes_on_the_results": {"notes": ["The bands are r²SCAN's, corrected by a fit to HSE06's own levels at 49 k-points. Near the edges the fit misses a point that is left out of it by about 14 meV, on average.", "The bands have a gap of 0.54 eV, against a gap of 0.09 eV in r²SCAN with spin–orbit coupling. HSE06 was made self-consistent on a thin k-mesh, which can widen a narrow gap by about 0.05 eV.", "Within 0.3 eV of their bottom, the conduction bands have minima at Γ (one valley).", "The undoped crystal's own electrons and holes change the coefficient by 10 μV/K or more up to 10¹⁸ per cm³ at 900 K, and the second set's often at heavier doping and lower temperature too. Those values hang on the gap, and on giving electrons and holes the same relaxation time.", "A null Seebeck coefficient at one doping is where the Fermi level would lie over 0.5 eV beyond the gap, which wasn't calculated.", "The remaining notes are on the crystal's structure and ground state.", "In r²SCAN+rVV10, a gap as narrow as this crystal's is often half the real one, or less."]}, "run_times": {"this_property": ["r²SCAN single point, 2 runs (8 atoms): 14 s (48 k-points) and 32 s (200 k-points) on 4 vCPUs (AMD EPYC).", "r²SCAN single point with band energies (8 atoms, 120 k-points, bands at 174 k-points): 20 s on 16 vCPUs (AMD EPYC).", "r²SCAN single point with band energies, 2 runs (8 atoms, 120 k-points, bands at 5 k-points): 21 to 23 s each on 4 vCPUs (AMD EPYC).", "r²SCAN+SOC single point with band energies, 9 runs (8 atoms, 80 k-points): from 18 s (bands at 14 k-points) to 42 s (bands at 55 k-points) on 16 vCPUs (AMD EPYC), summing to 4.6 min.", "Gaussian-process model of a hybrid's correction to the bands, 4 runs: 1 to 2 s each on 4 vCPUs (AMD EPYC), summing to 6 s.", "HSE06+SOC single point with band energies, 3 runs (8 atoms, 16 k-points, light settings): from 2.3 min (bands at 12 k-points) to 2.9 min (bands at 18 k-points) on 16 vCPUs (AMD EPYC), summing to 7.9 min.", "BoltzTraP2, band interpolation and Boltzmann transport (8 atoms, 12 bands, 312 irreducible k-points): 28 s on 4 vCPUs (AMD EPYC).", "BoltzTraP2, band interpolation and search for valleys (8 atoms, 12 bands, 312 irreducible k-points): 23 s on 4 vCPUs (AMD EPYC).", "Together these used 3.6 vCPU-hours."]}}